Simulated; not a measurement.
{"formula": "Ti3CoIr2GaAl2", "space_group": "Amm2", "property": "plasma frequency and Fermi velocity", "method": {"name": "r²SCAN", "program": "The DFT code and BoltzTraP2 26.3.1", "known_error": "In our tests on 28 metals, its plasma frequencies missed the measured ones by 13% in the median and were mostly too high, most of all in the magnets Fe and FeSn, at 1.7 and 2.6 times the measured."}, "notes": ["BoltzTraP2 interpolated the bands from 580 irreducible k-points. The sums over the Fermi surface are at 300 K, without spin–orbit coupling, averaged over magnetic domains. The plasma frequency is Drude's, unscreened. All electrons are taken to have one mean free path λ, which isn't calculated. Correlations that make electrons heavier are left out.", "These are the figures of the magnetic order that is given, and can change much with that order.", "The remaining notes are on the crystal's structure and ground state.", "r²SCAN puts the magnetic metals Cr, Fe and Co too low in energy beside many of their compounds, so one that has been made can seem unstable, most of all where that element is among its competing phases.", "r²SCAN can give a metal moments that are too large, or that the real one lacks, and can choose the wrong order."], "caution": "The crystal's structure or ground state is in some doubt; see the notes after the results.", "structure": {"cell": {"a": 2.986, "b": 12.299, "c": 7.141}, "sites": [["Ti", "2a", 0, 0, 0], ["Ti", "4d", 0, 0.1895, 0.4206], ["Co", "2a", 0, 0, 0.6109], ["Ir", "4e", 0.5, 0.169, 0.1094], ["Ga", "2b", 0.5, 0, 0.3407], ["Al", "4e", 0.5, 0.1336, 0.7482]], "relaxed_in": "r²SCAN", "starting_structure": "a calculated one from the Open Quantum Materials Database"}, "values": {"plasma_frequency_eV": 1.41, "rms_fermi_velocity_1e5_m_per_s": 1.77, "resistivity_times_mean_free_path_1e-16_ohm_m2": 47.4, "lowest_plasma_frequency_eV": 1.32, "highest_plasma_frequency_eV": 1.46, "resistivity_times_mean_free_path_along_best_axis_1e-16_ohm_m2": 44.6, "resistivity_times_mean_free_path_along_worst_axis_1e-16_ohm_m2": 49.4}, "ground_state": {"method": "r²SCAN", "program": "dft", "energy_above_hull_meV_per_atom": 58, "magnetic_order": "antiferromagnetic", "kind_of_order_is_decided_in_this_method": false}, "notes_on_the_results": {"notes": ["The plasma frequency is 1.46 eV along a, 1.44 along b and 1.32 along c, with a root mean square of 1.41. On their own k-mesh, these sums have 0.35 states per eV and atom at the Fermi level.", "The resistivity times λ is 44.6 × 10⁻¹⁶ Ω m² along a, 48.3 along c and 49.4 along b, with a harmonic mean of 47.4.", "The remaining notes are on the crystal's structure and ground state.", "The magnetic order is undecided, since the lowest states are too close to rank with confidence."]}, "run_times": {"this_property": ["r²SCAN single point with band energies, 6 runs (18 atoms, 336 k-points, spin-polarised): from 55 s (bands at 85 k-points) to 2.1 min (bands at 320 k-points) on 16 vCPUs (AMD EPYC), summing to 10 min.", "BoltzTraP2, band interpolation and Boltzmann transport, 3 runs (18 atoms, 20 bands): from 5 s (85 irreducible k-points) to 7 s (580 irreducible k-points) on 4 vCPUs (AMD EPYC), summing to 18 s.", "Together these used 2.7 vCPU-hours."]}}